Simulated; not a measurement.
{"formula": "PdP2O6", "space_group": "Pmna", "property": "band gap", "method": {"name": "HSE06, without phonons or spin–orbit coupling, but for the values that name the coupling", "program": "dft", "known_error": "We have no test on such crystals, and in our tests on nine compounds of Pd, Pt or Ir without moments, none an oxide, fluoride or chloride, HSE06 missed the measured gap by 0.3 eV on average, either way."}, "notes": ["If this gap lies between the filled and the empty d levels of Pd, excitations within that shell can absorb light far below it.", "HSE06's band edges were sought on its k-mesh, at points where the ground state's bands lie at or near their edges, and where its own levels pointed to a narrower gap. So a place that symmetry doesn't fix is usually taken from those bands, and is only rough.", "Coordinates of k are in the reciprocal axes of the conventional cell."], "values": {"band_gap_eV": 3.97, "gap_type": "indirect", "valence_top_at": "zone-boundary point k = (0.5, 0.5, 0.5)", "conduction_bottom_at": "Γ", "least_direct_gap_eV": 4.06, "least_direct_gap_at": "near k = (0, 0, 0.45)", "band_gap_with_spin_orbit_eV": 3.92}, "structure": {"cell": {"a": 12.495, "b": 4.582, "c": 4.271}, "sites": [["Pd", "2a", 0, 0, 0], ["P", "4f", 0.1722, 0.5, 0], ["O", "4g", 0.25, 0.3523, 0.25], ["O", "8i", 0.1135, 0.2642, 0.8287]], "relaxed_in": "r²SCAN", "starting_structure": "a measured one from the Crystallography Open Database"}, "ground_state": {"method": "r²SCAN", "program": "dft", "energy_above_hull_meV_per_atom": 0, "band_gap_eV": 2.21, "magnetic_order": "none"}, "notes_on_the_results": {"notes": ["The gap with spin–orbit coupling is HSE06's, less the 0.05 eV that the coupling takes from the gap in r²SCAN on this structure."]}, "run_times": {"this_property": ["HSE06 single point with band energies (18 atoms, 36 k-points, bands at 7 k-points): 2.0 min on 16 vCPUs (Intel Xeon).", "r²SCAN+SOC single point with band energies (18 atoms, 40 k-points, with a search for the band edges): 3.8 min on 16 vCPUs (AMD EPYC).", "Together these used 93 vCPU-minutes.", "Of these, the runs added for a study of the band edges with spin–orbit coupling used 61 vCPU-minutes."]}}